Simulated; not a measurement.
{"material": "β-Al₀.₇₅In₀.₅Ga₀.₇₅O₃/β-AlGaO₃ on β-Ga₂O₃(001)", "family": "junctions of β-Ga₂O₃'s alloys", "design": {"substrate": "beta-Ga2O3", "face": "001", "first": "beta-Al0.75In0.5Ga0.75O3", "second": "beta-AlGaO3"}, "junction": "β-Al₀.₇₅In₀.₅Ga₀.₇₅O₃/β-AlGaO₃ on β-Ga₂O₃(001)", "structure": "β-gallia", "substrate": "β-Ga₂O₃", "face": "(001)", "method": {"program": "dft", "version": "0.2.0 for most permittivities and relaxations of superlattices", "settings": "PAW at 520 eV. Each layer is relaxed in r²SCAN as a strained bulk crystal. Its band edges are those of a dielectric-dependent hybrid, which is PBE0 with its share of exact exchange set once to the inverse of the layer's electronic permittivity in r²SCAN. r²SCAN adds the shifts from a finer k-mesh and from spin–orbit coupling. The potentials at the atoms of an r²SCAN superlattice line up the two layers, whose middles are held while the interfaces relax, and the barriers are the mean of its two interfaces'."}, "check_against_measurements": {"summary": "The barrier for electrons was compared with 10 measured junctions of β-(Al,Ga)₂O₃ on β-Ga₂O₃ (Bhuiyan et al., 2020, 2021 and 2023; Wakabayashi et al., 2018), each a valence offset from photoemission plus measured gaps, with up to 52% Al, which was rounded to eighths. Its mean error was 0.07 eV in a value and 0.12 eV in a change between two junctions, but nine of the ten come from one laboratory and are uncertain by 0.15 to 0.2 eV, and four are on (100), which isn't offered here since its calculated value depends by up to 0.2 eV on where the alloy's cell is cut. The barrier for holes, on which the type of alignment rests, failed its check, and the face's effect, alloys with In or more Al, other substrates and the gaps are unchecked.", "properties": {"barrier for electrons": {"bar": "met", "least_change_taken_as_resolved": "0.2 eV"}}, "failed": {"barrier for holes": "an error in a change of 0.133 eV, against a bar of 0.06 and 0.125 for predicting no change"}}, "warnings": "An alloy is one small ordered cell, the interfaces are undoped, and the atoms don't vibrate. Whether a layer could be grown, or would relax its strain, separate or take another structure, is untested.", "definitions": "The barrier for electrons is the second layer's conduction edge less the first's, and that for holes is the first's valence edge less the second's. Of the four methods, the last is the result, and the only one that the check against measurements speaks of. The substrate only sets the lattice in the plane. Strain is positive under tension, against a lattice that in an alloy is interpolated linearly between calculated ones.", "barriers_from_the_first_layer_into_the_second_eV": {"r²SCAN": {"electrons": 0.717, "holes": 0.118}, "HSE06": {"electrons": 0.745, "holes": 0.143}, "dielectric-dependent hybrid": {"electrons": 0.813, "holes": 0.242}, "that hybrid with spin–orbit coupling": {"electrons": 0.813, "holes": 0.241}}, "calculated_alignment": "straddling (type I)", "layers": [{"material": "β-Al₀.₇₅In₀.₅Ga₀.₇₅O₃", "is_an_ordered_model_of_an_alloy": true, "strains_along_the_cell_vectors_in_the_plane_percent": [-1.57, -1.46], "principal_strains_in_the_plane_percent": [-1.57, -1.46], "strain_along_the_growth_percent": 1.46, "mean_bonds_A": {"In–O": 2.13, "Al–O": 1.963, "Al–O in tetrahedra": 1.796, "Ga–O in tetrahedra": 1.834}, "electronic_permittivity_r2scan": 3.53, "share_of_exact_exchange": 0.283, "orbitals_of_the_edges_r2scan": {"valence": {"O 2s": 0.005, "O 2p": 0.97, "Al 3p": 0.011}, "conduction": {"O 2s": 0.274, "O 2p": 0.11, "In 5s": 0.237, "In 5p": 0.017, "Al 3s": 0.089, "Ga 4s": 0.261, "Ga 4p": 0.006}}, "gap_eV": {"r²SCAN": 2.868, "HSE06": 3.937, "dielectric-dependent hybrid": 4.989, "that hybrid with spin–orbit coupling": 4.99}, "structure_before_relaxing_A": {"symbols": ["O", "O", "O", "O", "O", "O", "O", "O", "O", "O", "O", "O", "In", "Al", "In", "Al", "Al", "Ga", "Ga", "Ga"], "cell": [[12.254, 0.0, 0.0], [0.0, 3.039, 0.0], [-1.319176, 0.0, 5.747378]], "positions": [[1.876801, 0.0, 0.632212], [8.003801, 1.5195, 0.632212], [5.738956, 0.0, 1.477076], [11.865956, 1.5195, 1.477076], [9.557578, 0.0, 2.511604], [3.430578, 1.5195, 2.511604], [1.377246, 0.0, 3.235774], [7.504246, 1.5195, 3.235774], [5.195868, 0.0, 4.270302], [-0.931132, 1.5195, 4.270302], [9.058023, 0.0, 5.115166], [2.931023, 1.5195, 5.115166], [7.673419, 0.0, 1.804677], [1.546419, 1.5195, 1.804677], [3.261405, 0.0, 3.942701], [9.388405, 1.5195, 3.942701], [10.880709, 0.0, 1.178212], [4.753709, 1.5195, 1.178212], [0.054115, 0.0, 4.569165], [6.181115, 1.5195, 4.569165]]}, "structure_after_relaxing_A": {"symbols": ["O", "O", "O", "O", "O", "O", "O", "O", "O", "O", "O", "O", "In", "Al", "In", "Al", "Al", "Ga", "Ga", "Ga"], "cell": [[12.254, 0.0, 0.0], [0.0, 3.039, 0.0], [-1.298709, 0.0, 5.778112]], "positions": [[1.706125, 0.0, 0.634232], [8.162455, 1.5195, 0.583426], [5.629499, 0.0, 1.453882], [11.808489, 1.5195, 1.432512], [9.77017, 0.0, 2.624426], [3.262565, 1.5195, 2.322403], [1.208313, 0.0, 3.103068], [7.707022, 1.5195, 3.462701], [5.336632, 0.0, 4.300898], [-0.90853, 1.5195, 4.318734], [9.261137, 0.0, 5.210167], [2.773596, 1.5195, 5.185341], [7.724543, 0.0, 1.924973], [1.375193, 1.5195, 1.734255], [3.252093, 0.0, 3.846607], [9.548168, 1.5195, 4.074853], [10.920816, 0.0, 1.201477], [4.648084, 1.5195, 1.113076], [0.05838, 0.0, 4.596423], [6.308166, 1.5195, 4.657663]]}}, {"material": "β-AlGaO₃", "is_an_ordered_model_of_an_alloy": true, "strains_along_the_cell_vectors_in_the_plane_percent": [1.85, 2.19], "principal_strains_in_the_plane_percent": [1.85, 2.19], "strain_along_the_growth_percent": -1.2, "mean_bonds_A": {"Al–O": 1.953, "Ga–O in tetrahedra": 1.854}, "electronic_permittivity_r2scan": 3.37, "share_of_exact_exchange": 0.297, "orbitals_of_the_edges_r2scan": {"valence": {"O 2p": 0.987, "Ga 3d": 0.01}, "conduction": {"O 2s": 0.306, "O 2p": 0.055, "Al 3s": 0.208, "Ga 4s": 0.427}}, "gap_eV": {"r²SCAN": 3.703, "HSE06": 4.825, "dielectric-dependent hybrid": 6.044, "that hybrid with spin–orbit coupling": 6.044}, "structure_before_relaxing_A": {"symbols": ["O", "O", "O", "O", "O", "O", "O", "O", "O", "O", "O", "O", "Al", "Al", "Al", "Al", "Ga", "Ga", "Ga", "Ga"], "cell": [[12.254, 0.0, 0.0], [0.0, 3.039, 0.0], [-1.359069, 0.0, 5.479847]], "positions": [[1.872412, 0.0, 0.602783], [7.999412, 1.5195, 0.602783], [5.728703, 0.0, 1.408321], [11.855703, 1.5195, 1.408321], [9.540145, 0.0, 2.394693], [3.413145, 1.5195, 2.394693], [1.354786, 0.0, 3.085154], [7.481786, 1.5195, 3.085154], [5.166228, 0.0, 4.071526], [-0.960772, 1.5195, 4.071526], [9.022519, 0.0, 4.877064], [2.895519, 1.5195, 4.877064], [7.660892, 0.0, 1.720672], [1.533892, 1.5195, 1.720672], [3.234039, 0.0, 3.759175], [9.361039, 1.5195, 3.759175], [10.872531, 0.0, 1.123369], [4.745531, 1.5195, 1.123369], [0.0224, 0.0, 4.356478], [6.1494, 1.5195, 4.356478]]}, "structure_after_relaxing_A": {"symbols": ["O", "O", "O", "O", "O", "O", "O", "O", "O", "O", "O", "O", "Al", "Al", "Al", "Al", "Ga", "Ga", "Ga", "Ga"], "cell": [[12.254, 0.0, 0.0], [0.0, 3.039, 0.0], [-1.439284, 0.0, 5.479322]], "positions": [[1.796307, -0.0, 0.633096], [7.923307, 1.5195, 0.633096], [5.776248, -0.0, 1.439448], [11.903248, 1.5195, 1.439448], [9.463234, 0.0, 2.381078], [3.336234, 1.5195, 2.381078], [1.351483, -0.0, 3.098244], [7.478483, 1.5195, 3.098244], [5.038468, -0.0, 4.039874], [-1.088532, 1.5195, 4.039874], [9.01841, 0.0, 4.846226], [2.89141, 1.5195, 4.846226], [7.634538, -0.0, 1.730602], [1.507538, 1.5195, 1.730602], [3.180178, 0.0, 3.74872], [9.307178, 1.5195, 3.74872], [10.885902, -0.0, 1.147825], [4.758902, 1.5195, 1.147825], [-0.071186, 0.0, 4.331497], [6.055814, 1.5195, 4.331497]]}}], "superlattice": {"thicknesses_A": {"β-Al₀.₇₅In₀.₅Ga₀.₇₅O₃": 14.4, "β-AlGaO₃": 13.7}, "atoms_held": [1, 4, 7, 10, 13, 16, 19, 21, 23, 25, 26, 28, 31, 34, 37, 39, 41, 44, 46, 48, 51, 53, 54, 56, 58, 60, 63, 66, 69, 72, 75, 78, 80, 82, 85, 88, 91, 93, 95, 98], "structure_before_relaxing_A": {"symbols": ["O", "O", "O", "O", "O", "O", "O", "O", "O", "O", "O", "O", "O", "O", "O", "O", "O", "O", "O", "O", "O", "O", "O", "O", "O", "O", "O", "O", "O", "O", "In", "In", "In", "Al", "Al", "Al", "In", "In", "Al", "Al", "Al", "Al", "Al", "Ga", "Ga", "Ga", "Ga", "Ga", "Ga", "Ga", "O", "O", "O", "O", "O", "O", "O", "O", "O", "O", "O", "O", "O", "O", "O", "O", "O", "O", "O", "O", "O", "O", "O", "O", "O", "O", "O", "O", "O", "O", "Al", "Al", "Al", "Al", "Al", "Al", "Al", "Al", "Al", "Al", "Ga", "Ga", "Ga", "Ga", "Ga", "Ga", "Ga", "Ga", "Ga", "Ga"], "cell": [[12.254, 0.0, 0.0], [0.0, 3.039, 0.0], [5.409018, 0.0, 28.143585]], "positions": [[1.706125, 0.0, 0.634232], [12.661416, 0.0, 6.412344], [11.362707, 0.0, 12.190456], [8.162455, 1.5195, 0.583426], [6.863746, 1.5195, 6.361538], [5.565037, 1.5195, 12.13965], [5.629499, 0.0, 1.453882], [4.33079, 0.0, 7.231994], [3.032081, 0.0, 13.010106], [11.808489, 1.5195, 1.432512], [10.50978, 1.5195, 7.210624], [9.211071, 1.5195, 12.988736], [9.77017, 0.0, 2.624426], [8.471461, 0.0, 8.402538], [7.172752, 0.0, 14.18065], [3.262565, 1.5195, 2.322403], [1.963856, 1.5195, 8.100515], [12.919147, 1.5195, 13.878627], [1.208313, 0.0, 3.103068], [12.163604, 0.0, 8.88118], [7.707022, 1.5195, 3.462701], [6.408313, 1.5195, 9.240813], [5.336632, 0.0, 4.300898], [4.037923, 0.0, 10.07901], [11.34547, 1.5195, 4.318734], [10.046761, 1.5195, 10.096846], [9.261137, 0.0, 5.210167], [7.962428, 0.0, 10.988279], [2.773596, 1.5195, 5.185341], [13.728887, 1.5195, 10.963453], [7.724543, 0.0, 1.924973], [6.425834, 0.0, 7.703085], [5.127125, 0.0, 13.481197], [1.375193, 1.5195, 1.734255], [12.330484, 1.5195, 7.512367], [11.031775, 1.5195, 13.290479], [3.252093, 0.0, 3.846607], [1.953384, 0.0, 9.624719], [9.548168, 1.5195, 4.074853], [8.249459, 1.5195, 9.852965], [10.920816, 0.0, 1.201477], [9.622107, 0.0, 6.979589], [8.323398, 0.0, 12.757701], [4.648084, 1.5195, 1.113076], [3.349375, 1.5195, 6.891188], [14.304666, 1.5195, 12.6693], [12.31238, 0.0, 4.596423], [11.013671, 0.0, 10.374535], [6.308166, 1.5195, 4.657663], [5.009457, 1.5195, 10.435775], [10.083892, 0.0, 17.818037], [8.644608, 0.0, 23.297359], [3.956892, 1.5195, 17.818037], [14.771608, 1.5195, 23.297359], [14.063833, 0.0, 18.624389], [12.624549, 0.0, 24.103711], [7.936833, 1.5195, 18.624389], [6.497549, 1.5195, 24.103711], [5.496819, 0.0, 19.566019], [16.311535, 0.0, 25.045341], [11.623819, 1.5195, 19.566019], [10.184535, 1.5195, 25.045341], [11.078352, 0.0, 14.803863], [9.639068, 0.0, 20.283185], [8.199784, 0.0, 25.762507], [4.951352, 1.5195, 14.803863], [15.766068, 1.5195, 20.283185], [14.326784, 1.5195, 25.762507], [14.765337, 0.0, 15.745493], [13.326053, 0.0, 21.224815], [11.886769, 0.0, 26.704137], [8.638337, 1.5195, 15.745493], [7.199053, 1.5195, 21.224815], [5.759769, 1.5195, 26.704137], [6.491279, 0.0, 16.551845], [5.051995, 0.0, 22.031167], [15.866711, 0.0, 27.510489], [12.618279, 1.5195, 16.551845], [11.178995, 1.5195, 22.031167], [9.739711, 1.5195, 27.510489], [3.668123, 0.0, 18.915543], [14.482839, 0.0, 24.394865], [9.795123, 1.5195, 18.915543], [8.355839, 1.5195, 24.394865], [12.907047, 0.0, 15.454339], [11.467763, 0.0, 20.933661], [10.028479, 0.0, 26.412983], [6.780047, 1.5195, 15.454339], [5.340763, 1.5195, 20.933661], [16.155479, 1.5195, 26.412983], [6.919487, 0.0, 18.332766], [5.480203, 0.0, 23.812088], [13.046487, 1.5195, 18.332766], [11.607203, 1.5195, 23.812088], [9.655683, 0.0, 16.037116], [8.216399, 0.0, 21.516438], [6.777115, 0.0, 26.99576], [3.528683, 1.5195, 16.037116], [14.343399, 1.5195, 21.516438], [12.904115, 1.5195, 26.99576]]}, "structure_after_relaxing_A": {"symbols": ["O", "O", "O", "O", "O", "O", "O", "O", "O", "O", "O", "O", "O", "O", "O", "O", "O", "O", "O", "O", "O", "O", "O", "O", "O", "O", "O", "O", "O", "O", "In", "In", "In", "Al", "Al", "Al", "In", "In", "Al", "Al", "Al", "Al", "Al", "Ga", "Ga", "Ga", "Ga", "Ga", "Ga", "Ga", "O", "O", "O", "O", "O", "O", "O", "O", "O", "O", "O", "O", "O", "O", "O", "O", "O", "O", "O", "O", "O", "O", "O", "O", "O", "O", "O", "O", "O", "O", "Al", "Al", "Al", "Al", "Al", "Al", "Al", "Al", "Al", "Al", "Ga", "Ga", "Ga", "Ga", "Ga", "Ga", "Ga", "Ga", "Ga", "Ga"], "cell": [[12.254, 0.0, 0.0], [0.0, 3.039, 0.0], [5.409018, 0.0, 28.143585]], "positions": [[1.726745, -0.0, 0.660862], [12.661416, 0.0, 6.412344], [11.402562, -0.0, 12.222406], [8.07347, 1.5195, 0.51174], [6.863746, 1.5195, 6.361538], [5.565949, 1.5195, 12.110838], [5.597671, 0.0, 1.520727], [4.33079, 0.0, 7.231994], [2.957533, 0.0, 12.901656], [11.824575, 1.5195, 1.446728], [10.50978, 1.5195, 7.210624], [9.250805, 1.5195, 13.025626], [9.755143, -0.0, 2.616566], [8.471461, 0.0, 8.402538], [7.109272, -0.0, 14.086793], [3.265764, 1.5195, 2.310095], [1.963856, 1.5195, 8.100515], [12.924633, 1.5195, 14.03897], [1.215916, 0.0, 3.114274], [12.163604, 0.0, 8.88118], [7.699684, 1.5195, 3.444995], [6.408313, 1.5195, 9.240813], [5.330928, 0.0, 4.339195], [4.037923, 0.0, 10.07901], [11.339758, 1.5195, 4.30969], [10.046761, 1.5195, 10.096846], [9.261137, 0.0, 5.210167], [7.979714, -0.0, 10.98794], [2.773596, 1.5195, 5.185341], [13.65702, 1.5195, 10.957075], [7.713097, 0.0, 1.87767], [6.425834, 0.0, 7.703085], [5.019206, -0.0, 13.405659], [1.390156, 1.5195, 1.767618], [12.330484, 1.5195, 7.512367], [11.098026, 1.5195, 13.335072], [3.271332, -0.0, 3.842866], [1.953384, 0.0, 9.624719], [9.531522, 1.5195, 4.072317], [8.249459, 1.5195, 9.852965], [10.930253, 0.0, 1.236183], [9.622107, 0.0, 6.979589], [8.343466, -0.0, 12.738605], [4.658859, 1.5195, 1.086032], [3.349375, 1.5195, 6.891188], [14.194234, 1.5195, 12.691571], [12.31238, 0.0, 4.596423], [11.029524, -0.0, 10.386567], [6.308166, 1.5195, 4.657663], [5.000956, 1.5195, 10.416499], [10.104141, 0.0, 17.826214], [8.644608, 0.0, 23.297359], [3.929811, 1.5195, 17.815812], [14.771608, 1.5195, 23.297359], [14.063833, 0.0, 18.624389], [12.628732, -0.0, 24.124985], [7.936833, 1.5195, 18.624389], [6.496376, 1.5195, 24.085681], [5.496819, 0.0, 19.566019], [16.321097, -0.0, 25.073938], [11.623819, 1.5195, 19.566019], [10.176451, 1.5195, 25.029621], [11.002269, 0.0, 14.73029], [9.639068, 0.0, 20.283185], [8.182937, 0.0, 25.749277], [4.947493, 1.5195, 14.936982], [15.766068, 1.5195, 20.283185], [14.346199, 1.5195, 25.774375], [14.717784, 0.0, 15.658646], [13.326053, 0.0, 21.224815], [11.849812, 0.0, 26.718989], [8.691042, 1.5195, 15.770772], [7.199053, 1.5195, 21.224815], [5.773883, 1.5195, 26.696182], [6.554495, -0.0, 16.542939], [5.051995, 0.0, 22.031167], [15.931629, 0.0, 27.627514], [12.590317, 1.5195, 16.520697], [11.178995, 1.5195, 22.031167], [9.692609, 1.5195, 27.460785], [3.668123, 0.0, 18.915543], [14.514433, 0.0, 24.407377], [9.795123, 1.5195, 18.915543], [8.337628, 1.5195, 24.387063], [12.825243, 0.0, 15.38598], [11.467763, 0.0, 20.933661], [10.0022, 0.0, 26.3721], [6.8736, 1.5195, 15.453434], [5.340763, 1.5195, 20.933661], [16.165349, 1.5195, 26.503579], [6.925441, 0.0, 18.331095], [5.480203, 0.0, 23.812088], [13.032502, 1.5195, 18.314863], [11.607203, 1.5195, 23.812088], [9.673264, 0.0, 16.046086], [8.216399, 0.0, 21.516438], [6.770546, 0.0, 27.010766], [3.445858, 1.5195, 16.060668], [14.343399, 1.5195, 21.516438], [12.887674, 1.5195, 26.94188]]}}, "run_times": ["r²SCAN relaxation of a strained layer in the DFT code (20 atoms): 53 s on 16 vCPUs (Intel Xeon).", "r²SCAN bands and permittivity of a strained layer in the DFT code (20 atoms): 69 s on 16 vCPUs (AMD EPYC).", "r²SCAN, HSE06, dielectric-dependent hybrid and spin–orbit levels of a strained layer in the DFT code (20 atoms): 104 s on 16 vCPUs (Intel Xeon).", "r²SCAN relaxation of a strained layer in the DFT code (20 atoms): 17 s on 16 vCPUs (AMD EPYC).", "r²SCAN bands and permittivity of a strained layer in the DFT code (20 atoms): 202 s on 16 vCPUs (AMD EPYC).", "r²SCAN, HSE06, dielectric-dependent hybrid and spin–orbit levels of a strained layer in the DFT code (20 atoms): 48 s on 16 vCPUs (AMD EPYC).", "r²SCAN relaxation of the superlattice (100 atoms): 105 s on 16 vCPUs (AMD EPYC)."]}